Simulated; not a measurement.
{"formula": "Sr2BiScO6", "space_group": "P2_1/c", "property": "electric field gradients and quadrupole couplings", "method": {"name": "r²SCAN", "program": "dft", "known_error": "In our tests on 74 crystals, 83 quadrupole couplings of various elements lay typically 10% from the measured ones, and within 25% four times in five, though small ones can be far off."}, "notes": ["The gradients are for atoms at rest. Vzz is the tensor's principal value of largest size. A coupling is the size of eQVzz/h, for the isotope's tabulated quadrupole moment Q (Stone, IAEA, INDC(NDS)-0833, 2021, and for Bi arXiv:2503.19488). A site's number counts its element's sites in the structure's order. The gradients are calculated with harder PAW data than usual, which can change the gradients at elements other than Bi by about a tenth.", "Spin–orbit coupling is left out, which can move the gradients at and beside Bi. In our tests it moved some heavy elements' by next to nothing, and Bi's in Bi₂Se₃ by over half.", "The remaining notes are on the crystal's structure and ground state.", "The gap in r²SCAN is typically 20 to 30% too narrow, by our tests."], "structure": {"cell": {"a": 5.785, "b": 5.827, "c": 10.029, "beta": 125.2}, "sites": [["Sr", "4e", 0.2574, 0.0331, 0.7502], ["Bi", "2a", 0, 0, 0], ["Sc", "2d", 0.5, 0, 0.5], ["O", "4e", 0.1755, 0.0186, 0.2499], ["O", "4e", 0.252, 0.714, 0.0393], ["O", "4e", 0.3254, 0.2139, 0.0393]], "relaxed_in": "r²SCAN", "starting_structure": "a calculated one from the Alexandria database"}, "values": {"sites": {"Sr": {"Vzz_1e21_V_per_m2": -4.69, "asymmetry": 0.5, "isotope": "87Sr", "quadrupole_coupling_size_MHz": 34.6, "highest_NQR_line_MHz": 5.65}, "Bi": {"Vzz_1e21_V_per_m2": 2.55, "asymmetry": 0.66, "Vzz_axis": "at 51° to its shortest bond (to O)", "isotope": "209Bi", "quadrupole_coupling_size_MHz": 26.0, "highest_NQR_line_MHz": 4.17}, "Sc": {"Vzz_1e21_V_per_m2": 0.32, "asymmetry": 0.26, "isotope": "45Sc", "quadrupole_coupling_size_MHz": 1.71, "highest_NQR_line_MHz": 0.364}, "O1": {"Vzz_1e21_V_per_m2": 8.91, "asymmetry": 0.07, "isotope": "17O", "quadrupole_coupling_size_MHz": 5.51, "highest_NQR_line_MHz": 1.65}, "O2": {"Vzz_1e21_V_per_m2": 8.84, "asymmetry": 0.14, "isotope": "17O", "quadrupole_coupling_size_MHz": 5.47, "highest_NQR_line_MHz": 1.64}, "O3": {"Vzz_1e21_V_per_m2": 8.85, "asymmetry": 0.14, "isotope": "17O", "quadrupole_coupling_size_MHz": 5.48, "highest_NQR_line_MHz": 1.64}}}, "ground_state": {"method": "r²SCAN", "program": "dft", "energy_above_hull_meV_per_atom": 0, "magnetic_order": "none"}, "notes_on_the_results": {"notes": ["By Löwdin's projections, Bi's p orbital along the axis of Vzz holds 0.57 electrons, and the two across it 0.57 each on average. These counts move charge from anions to cations, so they compare only between sites with like neighbours, and to about 0.03 electron. In our tests an imbalance of under 0.2 electron followed the gradient poorly."]}, "run_times": {"this_property": ["r²SCAN single point with electric field gradients (20 atoms, 150 k-points, 800 eV cutoff): 21 s on 16 vCPUs (AMD EPYC).", "r²SCAN single point (20 atoms, 150 k-points): 11 s on 16 vCPUs (AMD EPYC).", "Together these used 8.5 vCPU-minutes."]}}